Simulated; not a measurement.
{"formula": "RbLi6BiO6", "space_group": "R-3m", "property": "band gap", "method": {"name": "HSE06, without phonons or spin–orbit coupling, but for the values that name the coupling", "program": "dft", "known_error": "In our tests on 150 semiconductors to which it gave 1 to 4 eV, HSE06 missed the measured gap by 0.3 eV on average, and was up to about 1 eV too narrow in ionic ones."}, "notes": ["The change that spin–orbit coupling makes to the gap is from HSE06 made self-consistent with it.", "Coordinates of k are in the reciprocal axes of the conventional cell."], "structure": {"cell": {"a": 8.448, "c": 7.331}, "sites": [["Rb", "3a", 0, 0, 0], ["Li", "18g", 0.3443, 0, 0.5], ["Bi", "3b", 0, 0, 0.5], ["O", "18h", 0.1235, 0.8765, 0.6545]], "relaxed_in": "r²SCAN", "starting_structure": "a calculated one, made by putting other elements into a structure from the Materials Project or the Crystallography Open Database and relaxing it with the learned potential PET-OMat"}, "values": {"band_gap_eV": 3.24, "gap_type": "indirect", "valence_top_at": "zone-boundary point k = (0.5, 0.5, 0)", "conduction_bottom_at": "Γ", "least_direct_gap_eV": 3.35, "least_direct_gap_at": "Γ", "band_gap_with_spin_orbit_eV": 3.27, "least_direct_gap_with_spin_orbit_eV": 3.4}, "ground_state": {"method": "r²SCAN", "program": "dft", "energy_above_hull_meV_per_atom": 0, "band_gap_eV": 2.31, "band_gap_with_spin_orbit_eV": 2.34, "magnetic_order": "none"}, "run_times": {"this_property": ["HSE06 single point with band energies, 2 runs (14 atoms): 9 s (80 k-points, bands at 3 k-points) and 13 s (3×3×3 k-mesh, bands at 1 k-point) on 16 vCPUs.", "HSE06+SOC single point with band energies (14 atoms, 3×3×3 k-mesh, bands at 1 k-point): 52 s on 16 vCPUs (Intel Xeon).", "Together these used 20 vCPU-minutes."]}}